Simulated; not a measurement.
{"formula": "TlSnF7", "space_group": "P2_1/c", "property": "relaxed structure and formation energy", "method": {"name": "r²SCAN", "program": "our DFT code", "known_error": "On oxides and halides in our tests, it missed measured formation enthalpies by 0.07 eV per atom and volumes by 1% on average. Its competing phases and elements may have used any of our builds. Put on one zero, their energies agreed within 0.13 meV per atom in nine of ten, but about one magnetic run in fifty ended in another state."}, "notes": ["A learned potential took the relaxation's first steps, and DFT finished it. No distortion of lower symmetry was looked for, except any that an order of spins or orbitals brings, so the crystal may be unstable against one.", "The values with spin–orbit coupling rest on a further run, with no atom moved. All the others leave it out. In our tests on six compounds, our DFT code and VASP differed by 0.01 eV per atom on average in the coupling's effect on the formation energy.", "The hull is built from a list of measured and predicted phases of these elements, in the same method. Most of those were relaxed by a learned potential and then loosely by DFT, which in a few left the potential's cell as it was.", "Without spin–orbit coupling, which lowers free atoms of Tl, Pb, Bi and Po, the cohesive energy is too high.", "A label such as F1 counts that element's sites, in the structure's order.", "The formation energy is relative to hcp Tl, grey Sn and F₂ molecules.", "Our list of phases has no other structure of this formula, so none was compared.", "The gap of a halide in r²SCAN is typically 25 to 35% too narrow, by our tests."], "structure": {"cell": {"a": 8.75, "b": 5.446, "c": 11.926, "beta": 117.52}, "sites": [["Tl", "4e", 0.1855, 0.24, 0.2644], ["Sn", "4e", 0.271, 0.7391, 0.0428], ["F", "4e", 0.0183, 0.7441, 0.9505], ["F", "4e", 0.0394, 0.6051, 0.7297], ["F", "4e", 0.2646, 0.5463, 0.1819], ["F", "4e", 0.2642, 0.0755, 0.4574], ["F", "4e", 0.2827, 0.0315, 0.1436], ["F", "4e", 0.2922, 0.5618, 0.4137], ["F", "4e", 0.4764, 0.2071, 0.3666]], "relaxed_in": "r²SCAN", "before_relaxation": {"source": "a calculated one from the Materials Project", "space_group": "P2_1/c", "cell": {"a": 8.765, "b": 5.436, "c": 11.939, "beta": 117.55}, "sites": [["Tl", "4e", 0.1854, 0.2405, 0.2645], ["Sn", "4e", 0.2711, 0.7399, 0.0428], ["F", "4e", 0.0178, 0.7427, 0.95], ["F", "4e", 0.0407, 0.6069, 0.7296], ["F", "4e", 0.2647, 0.5485, 0.1826], ["F", "4e", 0.2657, 0.0763, 0.4579], ["F", "4e", 0.2823, 0.0353, 0.1426], ["F", "4e", 0.2917, 0.5612, 0.4128], ["F", "4e", 0.4759, 0.209, 0.3659]]}}, "values": {"formation_energy_eV_per_atom": -2.386, "energy_above_hull_meV_per_atom": 0, "cohesive_energy_eV_per_atom": 3.66, "band_gap_eV": 2.88, "gap_is_direct": true, "least_direct_gap_eV": 2.88, "density_g_per_cm3": 6.01, "volume_Å3_per_atom": 14.0, "magnetic_order": "none", "formation_energy_with_spin_orbit_eV_per_atom": -2.366, "band_gap_with_spin_orbit_eV": 2.9, "least_direct_gap_with_spin_orbit_eV": 2.9, "dimensions_of_bonding": 3, "is_polar": false, "nearest_neighbours_Å": {"Sn–F": 1.96, "Tl–F": 2.17}, "neighbours": {"Tl": "8 F at 2.17 to 2.36 Å", "Sn": "6 F at 1.96 to 1.99 Å [SnF₆ octahedron, angles 86 to 94°]", "F1, F3, F4, F5, F6 and F7": "1 Sn at 1.96 to 1.99 Å and 1 Tl at 2.20 to 2.36 Å (Sn–F–Tl 135 to 170°)", "F2": "2 Tl at 2.17 and 2.20 Å (141° apart)"}, "shortest_distances_of_other_pairs_Å": {"Tl–Sn": 3.98}, "lowest_mixture_of_other_formulas": [{"formula": "SnF4", "space_group": "I4/mmm", "share_of_atoms": 0.556, "formation_energy_eV_per_atom": -2.623, "structure_is_from": "the Materials Project"}, {"formula": "TlF3", "space_group": "Pnma", "share_of_atoms": 0.444, "formation_energy_eV_per_atom": -2.006, "structure_is_from": "the Materials Project"}], "energy_above_that_mixture_meV_per_atom": -37}, "notes_on_the_results": {"notes": ["Through its 8 F, Tl shares corners with 2 Tl and 6 Sn. Through its 6 F, Sn shares corners with 6 Tl.", "The relaxed crystal is itself among the listed phases, one from the Materials Project, and the Materials Project or the COD lists a sample in its space group.", "No moments survive from a start with parallel spins.", "The band gap is direct, at Γ. The valence bands are as high at the zone-boundary point k = (0.5, 0, 0), to within 0.01 eV. Here k is in the reciprocal axes of the conventional cell."]}, "run_times": {"relaxation_and_ground_state": ["The learned potential PET-MAD, first guess at the structure, which DFT may not use (36 atoms): 11 s on 4 vCPUs (AMD EPYC).", "Our DFT code, r²SCAN single point, 2 runs (36 atoms): 11 s (24 k-points, spin-polarised) and 18 s (80 k-points) on 16 vCPUs (AMD EPYC).", "Our DFT code, r²SCAN single point (36 atoms, 12 k-points): 13 s on 4 vCPUs (AMD EPYC).", "Our DFT code, r²SCAN relaxation (36 atoms, 24 k-points, 5 steps): 13 s on 16 vCPUs (AMD EPYC).", "Our DFT code, r²SCAN single point with band energies, 2 runs (36 atoms, 24 k-points): 16 s (bands at 42 k-points) and 25 s (bands at 73 k-points) on 16 vCPUs (AMD EPYC).", "Our DFT code, r²SCAN+SOC single point with band energies (36 atoms, 12 k-points, bands at 14 k-points): 21 s on 16 vCPUs (AMD EPYC).", "Together these used 29 vCPU-minutes."]}}